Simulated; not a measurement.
{"formula": "LaMg4Ni2", "space_group": "Cmmm", "property": "relaxed structure and formation energy", "method": {"name": "r²SCAN", "program": "dft", "known_error": "On alloys and other crystals with few anions or none in our tests, it missed measured formation enthalpies by 0.05 eV per atom and volumes by 1.5% on average. Its competing phases and elements may have used any of our builds. Put on one zero, their energies agreed within 0.13 meV per atom in nine of ten, but about one magnetic run in fifty ended in another state."}, "notes": ["A learned potential took the relaxation's first steps, and DFT finished it. No distortion of lower symmetry was looked for, except any that an order of spins or orbitals brings, so the crystal may be unstable against one.", "The hull is built from a list of measured and predicted phases of these elements, in the same method. Most of those were relaxed by a learned potential and then loosely by DFT, which in a few left the potential's cell as it was.", "In our tests the cohesive energies of 22 transition metals missed by 0.4 eV per atom on average, and a compound carries its elements' errors in proportion.", "The states at the Fermi level are averaged over about 0.1 eV.", "A label such as Mg1 counts that element's sites, in the structure's order.", "The formation energy is relative to double hcp La, hcp Mg and ferromagnetic fcc Ni."], "values": {"formation_energy_eV_per_atom": -0.111, "energy_above_hull_meV_per_atom": 61, "cohesive_energy_eV_per_atom": 2.98, "band_gap_eV": 0.0, "states_at_fermi_level_per_eV_per_atom": 0.59, "unenhanced_sommerfeld_coefficient_mJ_per_K2_per_mol_of_atoms": 1.4, "density_g_per_cm3": 4.11, "volume_Å3_per_atom": 20.42, "magnetic_order": "none", "dimensions_of_bonding": 3, "is_polar": false, "nearest_neighbours_Å": {"Ni–Ni": 2.33, "Mg–Ni": 2.68, "La–Ni": 3.19}, "neighbours": {"La": "8 Ni at 3.19 Å and 8 Mg (4 at 3.52 and 4 at 3.53 Å)", "Mg1": "2 Ni at 2.68 Å (103° apart), 8 Mg (4 at 2.97, 2 at 3.22 and 2 at 3.23 Å) and 2 La at 3.53 Å [cuboctahedron]", "Mg2": "2 Ni at 2.69 Å (103° apart), 8 Mg (4 at 2.97, 2 at 3.22 and 2 at 3.23 Å) and 2 La at 3.52 Å [cuboctahedron]", "Ni": "1 Ni at 2.33 Å, 4 Mg (2 at 2.68 and 2 at 2.69 Å) and 4 La at 3.19 Å"}, "lowest_mixture_of_other_formulas": [{"formula": "LaMg2Ni", "space_group": "Cmcm", "share_of_atoms": 0.571, "formation_energy_eV_per_atom": -0.208, "structure_is_from": "the Materials Project"}, {"formula": "Mg2Ni", "space_group": "P6_222", "share_of_atoms": 0.429, "formation_energy_eV_per_atom": -0.123, "structure_is_from": "the Materials Project"}], "energy_above_that_mixture_meV_per_atom": 61}, "structure": {"cell": {"a": 4.211, "b": 16.214, "c": 4.187}, "sites": [["La", "2a", 0, 0, 0], ["Mg", "4i", 0, 0.3255, 0], ["Mg", "4j", 0, 0.1746, 0.5], ["Ni", "4j", 0, 0.4283, 0.5]], "relaxed_in": "r²SCAN", "before_relaxation": {"source": "a calculated one from the Alexandria database", "space_group": "Cmmm", "cell": {"a": 4.247, "b": 16.154, "c": 4.21}, "sites": [["La", "2a", 0, 0, 0], ["Mg", "4i", 0, 0.3249, 0], ["Mg", "4j", 0, 0.1748, 0.5], ["Ni", "4j", 0, 0.427, 0.5]]}}, "notes_on_the_results": {"notes": ["Another structure of this formula, one from Alexandria in space group P4_2/mnm, lies 13 meV per atom below the crystal. That structure has a formation energy of −0.123 eV per atom and 20.0 Å³ per atom, and is listed with 14 atoms in its primitive cell. On its own mesh of k-points, that structure's gap is zero in r²SCAN.", "No lower state came from starting with parallel or opposed spins."]}, "run_times": {"relaxation_and_ground_state": ["The learned potential PET-OMat, first guess at the structure, which DFT may not use (7 atoms): 8 s on 4 vCPUs (AMD EPYC).", "r²SCAN single point, 9 runs (7 atoms): from 14 s (280 k-points, light settings) to 42 s (280 k-points, spin-polarised, light settings) on 4 vCPUs (Intel Xeon), summing to 3.6 min.", "r²SCAN single point, 4 runs (14 atoms, spin-polarised, light settings): from 4 s (135 k-points) to 20 s (144 k-points) on 16 vCPUs, summing to 50 s.", "r²SCAN relaxation, 2 runs (7 atoms): 5 s (270 k-points, 5 steps) and 6 s (576 k-points, 4 steps) on 16 vCPUs (AMD EPYC).", "r²SCAN single point with band energies (7 atoms, 320 k-points, bands at 258 k-points): 11 s on 16 vCPUs (Intel Xeon).", "Together these used 34 vCPU-minutes."]}}